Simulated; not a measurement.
{"formula": "Tl5IBr4", "space_group": "I4/mmm", "property": "orbital make-up of the electronic states", "method": {"name": "r²SCAN+rVV10, with Löwdin's projections of the states", "program": "our DFT code", "known_error": "In our tests on 61 crystals, our DFT code and VASP agreed within 0.05 eV on a centre and 1 point on a share nine times in ten, but another choice of orbitals often changes a share by 10 to 60% of itself, and typically moves a centre by 0.1 eV, or by 0.3 for an early metal's d and 0.7 for a metal's p."}, "notes": ["Our DFT code projects the states on free atoms' orbitals, made orthogonal by Löwdin's method, and our own script averages over energy, so counts and shares are approximate.", "A shell's centre is the mean energy of the middle 80% of its filled states, over all its element's atoms, and its marks are the means around their 10% and 90% points. Its count includes its share of the bonds, so a formally empty shell has one too.", "Energies are from the valence-band top, and states are counted down to −17 eV. A shell may have gaps between its marks, so its centre is a mean and needn't be a level. Weight in a distant band can pull a mark far out, and the centre too.", "The shares of the highest filled and the lowest empty state are means over any states that are degenerate with them. Those within 0.3 eV can differ, since a flatter band nearby can outweigh that state.", "The rest of the states lies in shells that aren't named, such as most elements' outer s, or in no orbital, as between the atoms.", "These states are calculated without spin–orbit coupling, which would split Br 4p, I 5p and Tl 6p.", "The remaining notes are on the crystal's structure and ground state.", "Without spin–orbit coupling, the gap in r²SCAN+rVV10 of a halide of Tl or Pb is typically about 10% too narrow.", "With spin–orbit coupling a gap in r²SCAN+rVV10 is usually too narrow, so it needn't be nearer the real one than the gap without."], "structure": {"cell": {"a": 4.726, "c": 33.324}, "sites": [["Tl", "2a", 0, 0, 0], ["Tl", "4e", 0, 0, 0.1995], ["Tl", "4e", 0, 0, 0.3963], ["I", "2b", 0, 0, 0.5], ["Br", "4e", 0, 0, 0.1], ["Br", "4e", 0, 0, 0.2976]], "relaxed_in": "r²SCAN+rVV10", "starting_structure": "a calculated one from the Alexandria database"}, "values": {"filled_shells": {"Tl 6s": {"electrons_per_atom": 2.0, "centre_eV": -4.39, "lower_mark_eV": -5.6, "upper_mark_eV": -1.1}, "Tl 6p": {"electrons_per_atom": 0.8, "centre_eV": null, "lower_mark_eV": null, "upper_mark_eV": -1.7}, "I 5p": {"electrons_per_atom": 5.2, "centre_eV": -2.1, "lower_mark_eV": -4.4, "upper_mark_eV": -0.8}, "Br 4p": {"electrons_per_atom": 5.4, "centre_eV": -2.42, "lower_mark_eV": -4.2, "upper_mark_eV": -1.3}}, "shares_within_0.3_eV_of_the_valence_band_top_percent": {"I 5p": 51, "Tl 6s": 35, "Br 4p": 9, "Tl 6p": 4, "the rest": 1}, "shares_within_0.3_eV_of_the_conduction_band_bottom_percent": {"Tl 6p": 82, "Br 4p": 2, "Tl 6s": 1, "the rest": 14}, "shares_of_the_highest_filled_state_percent": {"I 5p": 54, "Tl 6s": 36, "Br 4p": 8, "Tl 6p": 1, "the rest": 1}, "shares_of_the_lowest_empty_state_percent": {"Tl 6p": 85, "the rest": 15}}, "ground_state": {"method": "r²SCAN+rVV10", "program": "our DFT code", "energy_above_hull_meV_per_atom": 39, "magnetic_order": "none"}, "notes_on_the_results": {"notes": ["Part of Tl 6p lies far down, among the s bands, which pull its lower mark down to −14.3 eV, and can pull its centre too, which comes out at −4.33 eV, so neither is given as a value.", "The remaining notes are on the crystal's structure and ground state.", "Another structure of this formula, one from Alexandria in space group C2/m, lies 8 meV per atom below the crystal."]}, "run_times": {"this_property": ["Our DFT code, r²SCAN+rVV10 single point with density of states (10 atoms, 6×6×6 k-mesh, 12×12×12 k-mesh for the density of states): 57 s on 16 vCPUs (Intel Xeon)."]}}